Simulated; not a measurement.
{"material": "amorphous As₃₅Ge₁₃Se₅₂", "nominal_atomic_percent": {"As": 35.0, "Ge": 13.0, "Se": 52.0}, "how_its_cells_were_made": "A learned potential (a NEP) cooled 6 melts of about 100 atoms (starting temperature 1200 K) at 0.7 K/ps, under 0.3 GPa, and another, PET-MAD, annealed them. VASP, in r²SCAN+rVV10 without spin, then relaxed each glass's atoms and volume at 0 K. The melts were cooled under a load, which was chosen to bring six trial glasses near their measured densities. So fast a quench leaves more disorder than a real glass has, and the composition may really crystallise or unmix.", "cell": "Number 5 of 6. One cell's values scatter about the glass's.", "atoms_in_the_cell": {"As": 34, "Ge": 13, "Se": 51}, "structure": {"method": "A learned potential's quench, last relaxed in r²SCAN+rVV10 by our DFT code.", "cubic_cell_side_angstrom": 14.337, "positions_angstrom": {"As": [[12.33, 6.72, 1.74], [0.78, 3.94, 9.94], [10.91, 13.69, 3.77], [11.23, 6.29, 9.3], [0.27, 3.16, 4.34], [13.76, 3.12, 2.02], [0.43, 5.63, 4.43], [4.25, 13.08, 9.17], [10.48, 10.08, 1.29], [3.86, 8.01, 12.77], [10.12, 6.07, 11.57], [12.38, 5.6, 12.52], [7.29, 5.42, 3.03], [0.66, 1.08, 1.42], [13.71, 13.15, 5.96], [7.79, 8.49, 8.6], [8.32, 8.49, 6.13], [8.56, 0.3, 6.37], [3.37, 14.11, 7.01], [0.98, 3.96, 13.17], [9.25, 0.9, 2.78], [2.91, 2.06, 1.8], [2.19, 11.11, 12.74], [1.66, 4.74, 7.76], [9.71, 3.66, 11.25], [10.9, 0.86, 5.77], [8.7, 5.88, 0.99], [6.4, 5.34, 7.3], [8.54, 0.19, 11.47], [4.92, 8.06, 6.07], [5.61, 7.4, 8.42], [4.68, 10.79, 8.22], [11.99, 3.16, 12.08], [1.86, 12.28, 0.58]], "Ge": [[11.22, 10.79, 5.71], [8.51, 12.01, 13.97], [3.85, 2.43, 11.3], [1.8, 8.56, 8.11], [5.2, 6.79, 1.07], [12.86, 2.91, 9.8], [6.58, 0.52, 13.0], [13.64, 9.71, 0.11], [9.07, 2.93, 13.48], [2.87, 12.96, 3.73], [13.31, 11.01, 8.75], [6.24, 1.7, 8.48], [0.09, 13.73, 10.24]], "Se": [[10.57, 12.48, 0.68], [8.36, 2.34, 7.66], [12.41, 5.89, 3.99], [4.31, 12.44, 5.53], [13.83, 12.06, 0.45], [6.53, 7.72, 2.84], [10.64, 2.47, 4.0], [6.63, 13.19, 0.37], [0.96, 14.21, 4.51], [0.77, 12.4, 7.87], [6.73, 10.49, 9.45], [13.34, 6.5, 10.48], [8.26, 9.8, 0.4], [3.37, 4.26, 12.76], [13.75, 8.8, 8.0], [4.69, 5.7, 5.64], [2.61, 8.79, 5.92], [9.52, 11.82, 4.42], [2.09, 1.86, 9.81], [11.26, 11.86, 7.83], [14.11, 5.8, 6.75], [5.8, 3.28, 10.21], [10.19, 3.98, 0.98], [4.45, 10.33, 13.04], [10.02, 7.31, 2.42], [2.47, 10.96, 2.5], [13.4, 11.08, 4.77], [2.53, 6.56, 9.13], [13.15, 11.63, 10.96], [11.52, 9.16, 13.59], [0.91, 9.04, 12.82], [4.71, 1.74, 6.68], [8.79, 12.17, 11.63], [6.52, 13.78, 9.14], [4.26, 0.38, 12.44], [12.56, 0.66, 9.17], [13.68, 8.66, 2.26], [1.06, 4.67, 1.13], [8.52, 6.1, 6.37], [2.87, 10.01, 9.67], [11.38, 4.08, 8.33], [2.65, 2.96, 4.03], [6.77, 2.67, 14.0], [7.41, 0.75, 4.31], [10.76, 8.51, 6.04], [4.14, 0.09, 2.37], [3.03, 7.54, 0.67], [6.08, 7.13, 13.23], [0.69, 1.55, 13.41], [10.01, 0.74, 13.34], [5.31, 4.6, 1.92]]}}, "density": {"method": "The volume that VASP's r²SCAN+rVV10 gave after the learned potential's quench.", "known_error": "It was about 4% under the measured density in 32 chalcogenide glasses and films.", "g_per_cm3": 4.24}, "thermal_conductivity": {"method": "Calculated by the harmonic theory of Allen and Feldman, in r²SCAN+rVV10 without spin, by our plane-wave PAW DFT code. That relaxed the cell's atoms again at its volume, to 0.003 eV/Å, and found its force constants by perturbation theory, at 300 eV and Γ. They were interpolated to 4×4×4 wavevectors, with the long-ranged forces of the Born charges. A mode's diffusivity sums its couplings to the others by the heat flux, and we gave that sum's delta function a Gaussian's standard deviation of 0.42 meV, which is four spacings of the lower half of the modes. The modes have Bose–Einstein statistics, and the structure is frozen at every temperature. Anharmonicity, the long free paths of sound waves, any electrons' heat and a film's interfaces are left out.", "known_error": "It usually reads low, and it failed its check on changes. For about 35 chalcogenide glasses and films at room temperature, it gave a median of about 0.75 of the measured value, and 0.6 to 1.15 for eight in ten. Most bulk selenides read about 0.7, as did Ge₂Sb₂Te₅, the best-measured film, while one laboratory's films and two Te-rich glasses mostly read high. It followed the changes among bulk Ge–Ga–Se glasses, but among like tellurides it did worse than assuming none. Other temperatures are unchecked, and many such glasses soften or crystallise below 600 K.", "at_300_k_w_per_m_k": 0.128, "along_x_y_and_z_at_300_k_w_per_m_k": [0.144, 0.134, 0.106], "by_temperature_w_per_m_k": {"100 K": 0.115, "150 K": 0.122, "200 K": 0.125, "250 K": 0.127, "300 K": 0.128, "400 K": 0.129, "500 K": 0.129, "600 K": 0.13}}, "dielectric_response": {"method": "Perturbation theory in r²SCAN+rVV10 by our DFT code, on one shifted k-point, with the ions' part from the harmonic modes at Γ. One soft mode can dominate that part in a cell.", "known_error": "These weren't checked against measurements, and defect levels in a quenched cell's gap can inflate them. In 99 chalcogenide cells the electronic constant was a median 6% above that of a method in VASP, and the static one 9%.", "electronic_dielectric_constant": 7.03, "static_dielectric_constant": 9.17, "mean_born_charges_e": {"As": 0.9, "Ge": 2.37, "Se": -1.21}}, "run_times": ["r²SCAN+rVV10 relaxation, perturbation theory with a field and Allen–Feldman sums in our DFT code (98 atoms): 958 s on 16 vCPUs (AMD EPYC)."]}